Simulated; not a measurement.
{"series": "Guests as interstitials at the (112)[1-10] symmetric tilt boundary of WSi2 (C11b)", "what_changes": "the guest", "about": "These values are gathered from the members' own records, and the series may have further members that aren't given here. A pair of members is compared in the methods that have both. The methods disagree on it if two put it in opposite orders, each by more than any stated margin, and it's otherwise too close to tell if one is within that margin. Signs are counted likewise. A percentage is null where the mean size is within the margin. Agreement between methods doesn't show that they're right.", "quantities": [{"quantity": "segregation energy, in eV: the guest's lowest form at the boundary less its lowest in the bulk, so negative where it's bound", "methods_and_checks": ["r²SCAN relaxations, from a learned potential's search, with the other methods as single points on those structures, scaled to their own lattices. They're at 0 K, with one guest in a small periodic cell. A guest is kept to its named sort of site, in the bulk too, though it may prefer another. In our tests on 6 cases in conducting compounds, twice the area moved the lowest segregation energy by 0.03 eV on average (3% of the mean size, and at most 0.05 eV), and the change in the work of separation by 0.02 eV on average (2% of the mean size, and at most 0.03 eV). Harder searches on other potentials found a form over 0.05 eV lower, in the bulk or at the boundary, in 1 of 20 random cases, and on the faces in 1 of 20. The wider cells were of NiAl, RuAl and TiN, the searches were in those, ZrN and TaN, and neither had a silicide or an antisite. An added guest in a conducting compound has many forms. The perfect crystal's energy, from which a segregation energy counts, is corrected to a cell of 432 sites, by a method's own change there, or else by that of r²SCAN (or RPBE, for RPBE+D4). In MoSi2 and WSi2 a defect's energy can converge slowly with the cell's size. So a weak binding's sign may differ at a lower coverage. Too few measurements could be compared to pass or fail our segregation energies in conducting compounds. Against the only one, a loosely measured free energy in NiAl, r²SCAN bound the guest too strongly, by 438% of the measured size."], "members": [{"member": "H as an interstitial", "r²SCAN": -1.05, "PBEsol": -1.07, "RPBE": -1.02}, {"member": "B as an interstitial", "r²SCAN": -1.86, "PBEsol": -1.99, "RPBE": -1.88}, {"member": "C as an interstitial", "r²SCAN": -2.2, "PBEsol": -2.23, "RPBE": -1.98}, {"member": "N as an interstitial", "r²SCAN": -1.48, "PBEsol": -1.32, "RPBE": -1.28}, {"member": "O as an interstitial", "r²SCAN": -2.04, "PBEsol": -1.89, "RPBE": -1.87}, {"member": "F as an interstitial", "r²SCAN": -3.25, "PBEsol": -3.32, "RPBE": -3.19}], "agreement": {"margin": 0.05, "all methods": {"on_each_member's_sign": {"agree": 6, "disagree": 0}, "on_each_pair's_order": {"agree": 14, "disagree": 1}}, "PBEsol against r²SCAN": {"on_each_member's_sign": {"agree": 6, "disagree": 0}, "on_each_pair's_order": {"agree": 14, "disagree": 1}, "mean_difference": 0.01, "mean_absolute_difference_as_percent_of_the_mean_size": 4.7, "mean_absolute_difference_in_changes_between_members_as_percent_of_their_mean_size": 15.9}, "RPBE against r²SCAN": {"on_each_member's_sign": {"agree": 6, "disagree": 0}, "on_each_pair's_order": {"agree": 14, "disagree": 0, "too_close_to_tell": 1}, "mean_difference": 0.11, "mean_absolute_difference_as_percent_of_the_mean_size": 5.9, "mean_absolute_difference_in_changes_between_members_as_percent_of_their_mean_size": 13.6}}}, {"quantity": "change in the ideal work of separation, in eV for each guest, when the boundary is parted into two free faces, with the guest in its lowest form on or just under either face", "methods_and_checks": ["r²SCAN relaxations, from a learned potential's search, with the other methods as single points on those structures, scaled to their own lattices. They're at 0 K, with one guest in a small periodic cell. A guest is kept to its named sort of site, in the bulk too, though it may prefer another. In our tests on 6 cases in conducting compounds, twice the area moved the lowest segregation energy by 0.03 eV on average (3% of the mean size, and at most 0.05 eV), and the change in the work of separation by 0.02 eV on average (2% of the mean size, and at most 0.03 eV). Harder searches on other potentials found a form over 0.05 eV lower, in the bulk or at the boundary, in 1 of 20 random cases, and on the faces in 1 of 20. The wider cells were of NiAl, RuAl and TiN, the searches were in those, ZrN and TaN, and neither had a silicide or an antisite. An added guest in a conducting compound has many forms. Too few measurements could be compared to pass or fail our changes to cohesion in conducting compounds. r²SCAN had the right sign for 0 of 2 guests that mechanical tests find to strengthen NiAl's boundaries, or for 2 of 2 with the guest left where the cut finds it. No other compound was checked."], "members": [{"member": "H as an interstitial", "r²SCAN": -0.83, "PBEsol": -0.67, "RPBE": -0.79}, {"member": "B as an interstitial", "r²SCAN": -0.61, "PBEsol": -0.49, "RPBE": -0.47}, {"member": "C as an interstitial", "r²SCAN": -1.39, "PBEsol": -1.33, "RPBE": -1.3}, {"member": "N as an interstitial", "r²SCAN": -2.05, "PBEsol": -1.93, "RPBE": -2.07}, {"member": "O as an interstitial", "r²SCAN": -2.84, "PBEsol": -2.74, "RPBE": -2.84}, {"member": "F as an interstitial", "note": "In a form that counts on the faces, the pushed Si atom lies 4.1 Å from the guest. So they're nearly two separate defects, which may gain more by parting further than was allowed.", "r²SCAN": -3.45, "PBEsol": -3.5, "RPBE": -3.59}], "agreement": {"margin": 0.05, "all methods": {"on_each_member's_sign": {"agree": 6, "disagree": 0}, "on_each_pair's_order": {"agree": 15, "disagree": 0}}, "PBEsol against r²SCAN": {"on_each_member's_sign": {"agree": 6, "disagree": 0}, "on_each_pair's_order": {"agree": 15, "disagree": 0}, "mean_difference": 0.085, "mean_absolute_difference_as_percent_of_the_mean_size": 5.5, "mean_absolute_difference_in_changes_between_members_as_percent_of_their_mean_size": 6.0}, "RPBE against r²SCAN": {"on_each_member's_sign": {"agree": 6, "disagree": 0}, "on_each_pair's_order": {"agree": 15, "disagree": 0}, "mean_difference": 0.0183, "mean_absolute_difference_as_percent_of_the_mean_size": 3.8, "mean_absolute_difference_in_changes_between_members_as_percent_of_their_mean_size": 8.5}}}]}